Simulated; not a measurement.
{"material": "Pt on SiGe(001)", "family": "semiconductors under one contact", "design": {"semiconductor": "SiGe", "face": "(001)", "contact": "Pt"}, "name": "Pt on SiGe(001)", "semiconductor": "SiGe", "semiconductor_face": "(001)", "contact": "Pt", "contact_structure": "fcc", "contact_space_group": "Fm-3m", "spin": "none, so any magnetic order is left out", "terminating_element": null, "segregated_element": null, "method": "Periodic cells of alternating semiconductor and contact, each with two interfaces and its own orientation of the contact, which takes the strain. The learned potential PET-MAD chose each cell's endings and arrangement. Our DFT code then relaxed all but the semiconductor's middle in r²SCAN (PAW, 480 eV). A barrier joins r²SCAN's Fermi level to the bulk's HSE06 band edges through the electrostatic potential in that middle, with spin–orbit coupling in the valence edge. It and the interface energy are means of the cell's two interfaces. The interface energy is against the bulk semiconductor and the strained contact, whose strain energy is the learned potential's, at the chemical potentials given, and against the pure element for any added atoms. A relaxation has settled once its forces are under 0.12 eV/Å and the next step promises under 0.03 eV, or once they are under 0.35 eV/Å and two steps have gained under 0.03 eV.", "check_against_measurements": {"summary": "The calculated electron barriers were compared with 84 published values, for cleanly laid metals and a few silicides on 16 semiconductors, and their difference between two semiconductors under one contact was 0.42 eV off (root mean square), or 0.38 eV without two partly finished cases. Diamond, SiC, GaN and ZnO were then set aside, as their barriers had been 0.6 to 1.2 eV off in separate checks of changing the contact, and on the other eleven it was 0.30 eV off, against 0.58 eV for predicting none, with barriers that were 0.16 eV too low on average, and nearly 0.4 eV on ZnS, ZnTe and CdTe. The difference between two contacts on one III–V crystal was worse than predicting none, and so was that between two nitrides or other such compounds on Si or Ge. On Ge, counting a later comparison, six of the seven contacts that were calculated under 0.35 eV measure 0.49 to 0.60. The ordered alloys, InAs, GaSb, AlSb, AlP, BP, BAs, BeTe, CdSe, the polar faces of CdS, compound contacts on any of these but Si and Ge, hole barriers, interface energies and the effect of changing the face are unchecked.", "properties": {"electron barrier": {"bar": "missed, with an error in a change of 0.42 eV, against a bar of 0.40 and 1.50 for predicting no change, once two partly finished cases are counted", "least_change_taken_as_resolved": "0.45 eV"}}, "failed": {"a barrier's change between two contacts on one III–V crystal": "an error in a change of 0.22 eV, against a bar of 0.40 and 0.17 for predicting no change", "a barrier's change between two nitrides or other such compounds on Si or Ge": "an error in a change of 0.36 eV, against a bar of 0.40 and 0.26 for predicting no change"}}, "notes": ["every interface is clean and at 0 K; the search lets the outer 3 to 4 Å of each crystal mix, which for a reactive metal can take up most or all of the contact, as that may be only 11 Å thick", "the search is short and can miss the lowest arrangement, and the barriers have no image lowering or band bending", "VASP supplied the band edges' small steps from the k-mesh to the true extrema, and the spin–orbit shift", "SiGe is an ordered crystal, which stands for the alloy with equal parts", "the k-mesh is shifted to leave out the zone's centre, so states at a band's very edge aren't sampled; a negative barrier means that the Fermi level lies in the band, and its size is rough"], "caution": "Some of these results are doubtful; see the notes after them.", "electron_barrier_eV": 0.93, "hole_barrier_eV": 0.1, "hse06_band_gap_eV": 1.03, "interface_energy_J_per_m2": -4.13, "values_are": "means over the cells", "cells_without_a_result": 0, "barrier_standard_error_eV": 0.14, "barrier_standard_error_is": "from the 0.14 eV by which such a contact's cells usually scatter", "chemical_potentials_against_the_elements_eV": {"Si": 0.01, "Ge": 0.01, "Pt": 0.0}, "cells": [{"contact_face": "(110)", "contact_strains_percent": [-0.5, -6.2], "area_angstrom2": 61.5, "formula": "Ge37Pt54Si43", "electron_barrier_eV": 0.93, "hole_barrier_eV": 0.1, "interface_energy_J_per_m2": -4.13, "rough_electron_barriers_at_the_semiconductors_upper_and_lower_faces_from_the_field_in_its_middle_eV": [1.03, 0.84], "k_mesh": [4, 4, 1], "largest_force_eV_per_angstrom": 0.102, "relaxation_settled": true, "thickest_mixed_layer_angstrom": 7.5, "contact_atoms": 54, "contact_atoms_over_3.6_angstrom_from_the_semiconductors": 0, "structure_from_the_learned_potential": {"lattice_angstrom": [[7.841, 0.0, 0.0], [0.0, 7.841, 0.0], [1.231, -3.808, 39.709]], "species": ["Si", "Pt", "Pt", "Pt", "Pt", "Si", "Pt", "Si", "Ge", "Pt", "Si", "Pt", "Pt", "Pt", "Pt", "Pt", "Ge", "Ge", "Pt", "Ge", "Si", "Pt", "Pt", "Pt", "Pt", "Pt", "Ge", "Pt", "Si", "Si", "Si", "Si", "Ge", "Ge", "Ge", "Ge", "Si", "Si", "Si", "Si", "Ge", "Ge", "Ge", "Ge", "Si", "Si", "Si", "Si", "Ge", "Ge", "Ge", "Ge", "Si", "Si", "Si", "Si", "Ge", "Ge", "Ge", "Ge", "Si", "Si", "Si", "Si", "Ge", "Ge", "Ge", "Ge", "Si", "Si", "Si", "Si", "Ge", "Ge", "Ge", "Ge", "Si", "Si", "Si", "Si", "Ge", "Ge", "Ge", "Ge", "Pt", "Pt", "Ge", "Pt", "Pt", "Si", "Ge", "Si", "Si", "Pt", "Pt", "Si", "Pt", "Pt", "Pt", "Ge", "Pt", "Si", "Pt", "Pt", "Ge", "Si", "Pt", "Pt", "Pt", "Si", "Pt", "Pt", "Pt", "Si", "Si", "Si", "Pt", "Pt", "Pt", "Pt", "Pt", "Pt", "Pt", "Pt", "Pt", "Pt", "Pt", "Pt", "Pt", "Pt", "Pt", "Pt", "Pt", "Pt"], "cartesian_positions_angstrom": [[5.08, 2.279, -16.938], [1.189, 2.258, -16.132], [5.108, 4.937, -15.987], [4.954, 0.077, -15.899], [1.428, 5.247, -15.82], [2.338, 7.584, -15.798], [7.8, 7.668, -15.386], [3.073, 3.591, -15.136], [7.29, 3.828, -15.095], [5.26, 2.495, -14.449], [5.997, 6.404, -14.37], [3.499, 6.255, -14.086], [2.778, 1.338, -14.042], [0.044, 1.89, -13.609], [0.222, 5.567, -13.362], [2.615, 3.957, -12.777], [5.066, 3.806, -12.34], [3.912, 0.454, -12.08], [5.482, 6.243, -11.999], [7.802, 7.648, -11.934], [0.406, 3.545, -11.877], [6.06, 1.527, -11.602], [2.429, 6.413, -11.495], [1.662, 1.465, -11.373], [7.749, 5.614, -10.524], [3.869, 2.704, -10.35], [3.914, 5.129, -9.96], [7.729, 2.998, -9.586], [5.712, 1.889, -9.179], [1.733, 5.964, -9.096], [6.003, 5.842, -9.023], [2.002, 2.003, -9.048], [1.944, 3.991, -7.638], [5.814, -0.005, -7.687], [6.007, 3.885, -7.623], [1.93, 0.044, -7.653], [3.964, 3.905, -6.286], [3.887, -0.014, -6.255], [0.046, 3.927, -6.189], [-0.044, 0.017, -6.279], [3.921, 5.881, -4.852], [3.921, 1.96, -4.852], [0.0, 5.881, -4.852], [0.0, 1.96, -4.852], [5.881, 1.96, -3.465], [5.881, 5.881, -3.465], [1.96, 1.96, -3.465], [1.96, 5.881, -3.465], [5.881, 3.921, -2.079], [5.881, 0.0, -2.079], [1.96, 3.921, -2.079], [1.96, 0.0, -2.079], [0.0, 0.0, -0.693], [0.0, 3.921, -0.693], [3.921, 0.0, -0.693], [3.921, 3.921, -0.693], [0.0, 1.96, 0.693], [0.0, 5.881, 0.693], [3.921, 1.96, 0.693], [3.921, 5.881, 0.693], [1.96, 5.881, 2.079], [1.96, 1.96, 2.079], [5.881, 5.881, 2.079], [5.881, 1.96, 2.079], [1.96, 0.0, 3.465], [1.96, 3.921, 3.465], [5.881, 0.0, 3.465], [5.881, 3.921, 3.465], [3.921, 3.921, 4.852], [3.921, 0.0, 4.852], [7.841, 3.921, 4.852], [7.841, 0.0, 4.852], [3.918, 5.912, 6.218], [3.914, 1.925, 6.199], [7.852, 5.864, 6.301], [7.848, 1.977, 6.274], [5.836, 1.951, 7.618], [2.005, 1.946, 7.648], [5.838, 5.917, 7.662], [2.015, 5.906, 7.69], [5.23, 3.918, 8.857], [2.619, 3.904, 8.917], [2.036, 0.02, 9.116], [5.838, 0.029, 9.091], [-0.01, 7.764, 10.678], [3.999, 0.169, 10.767], [7.806, 2.417, 10.908], [5.871, 3.868, 11.191], [1.967, 3.8, 11.254], [4.003, 2.458, 11.294], [0.007, 5.406, 11.342], [2.06, 7.141, 12.004], [5.821, 7.31, 12.177], [3.899, 5.545, 12.266], [2.579, 1.427, 12.92], [0.196, 1.102, 13.014], [6.392, 5.355, 13.496], [1.36, 5.428, 13.552], [4.67, 3.133, 13.676], [7.074, 3.0, 14.765], [6.283, 0.275, 14.406], [3.468, 4.983, 14.615], [1.317, 0.044, 15.019], [1.71, 3.008, 14.912], [3.984, 1.264, 15.068], [7.585, 6.088, 15.429], [5.514, 4.571, 16.072], [4.026, 6.885, 15.992], [1.818, 5.302, 16.455], [0.207, 0.778, 17.0], [5.951, 1.842, 16.786], [2.596, 1.417, 17.132], [6.441, 6.874, 17.341], [2.282, 3.608, 18.109], [2.448, 6.901, 18.12], [6.217, 3.821, 18.217], [4.341, 2.54, 18.998], [0.302, 2.409, 18.808], [4.129, 5.166, 18.567], [0.299, 5.075, 18.759], [4.385, 7.806, 19.004], [0.509, 7.676, 19.176], [2.286, 3.695, 20.516], [6.297, 3.687, 20.582], [2.393, 6.312, 20.579], [6.199, 6.32, 20.317], [2.398, 1.111, 20.656], [6.347, 1.097, 20.593], [0.349, 5.002, 21.991], [4.29, 5.018, 21.966], [0.414, 7.638, 22.138], [4.399, 7.65, 22.13], [0.46, 2.4, 22.122], [4.359, 2.424, 22.03]]}, "structure_relaxed_in_r2scan": {"lattice_angstrom": [[7.841, 0.0, 0.0], [0.0, 7.841, 0.0], [1.298, -3.768, 39.771]], "species": ["Si", "Pt", "Pt", "Pt", "Pt", "Si", "Pt", "Si", "Ge", "Pt", "Si", "Pt", "Pt", "Pt", "Pt", "Pt", "Ge", "Ge", "Pt", "Ge", "Si", "Pt", "Pt", "Pt", "Pt", "Pt", "Ge", "Pt", "Si", "Si", "Si", "Si", "Ge", "Ge", "Ge", "Ge", "Si", "Si", "Si", "Si", "Ge", "Ge", "Ge", "Ge", "Si", "Si", "Si", "Si", "Ge", "Ge", "Ge", "Ge", "Si", "Si", "Si", "Si", "Ge", "Ge", "Ge", "Ge", "Si", "Si", "Si", "Si", "Ge", "Ge", "Ge", "Ge", "Si", "Si", "Si", "Si", "Ge", "Ge", "Ge", "Ge", "Si", "Si", "Si", "Si", "Ge", "Ge", "Ge", "Ge", "Pt", "Pt", "Ge", "Pt", "Pt", "Si", "Ge", "Si", "Si", "Pt", "Pt", "Si", "Pt", "Pt", "Pt", "Ge", "Pt", "Si", "Pt", "Pt", "Ge", "Si", "Pt", "Pt", "Pt", "Si", "Pt", "Pt", "Pt", "Si", "Si", "Si", "Pt", "Pt", "Pt", "Pt", "Pt", "Pt", "Pt", "Pt", "Pt", "Pt", "Pt", "Pt", "Pt", "Pt", "Pt", "Pt", "Pt", "Pt"], "cartesian_positions_angstrom": [[5.036, 2.239, -16.983], [1.148, 2.246, -16.147], [5.06, 4.933, -15.986], [4.968, 0.031, -15.991], [1.436, 5.234, -15.821], [2.335, 7.61, -15.825], [7.799, 7.621, -15.494], [3.064, 3.605, -15.131], [7.277, 3.789, -15.118], [5.264, 2.447, -14.503], [6.018, 6.401, -14.424], [3.506, 6.365, -14.087], [2.767, 1.402, -14.08], [0.018, 1.77, -13.632], [0.218, 5.51, -13.383], [2.673, 4.034, -12.8], [5.107, 3.756, -12.354], [3.9, 0.431, -12.149], [5.547, 6.224, -12.061], [7.836, 7.622, -11.991], [0.469, 3.481, -12.003], [6.026, 1.488, -11.604], [2.459, 6.402, -11.456], [1.68, 1.436, -11.378], [7.745, 5.637, -10.517], [3.853, 2.677, -10.339], [3.946, 5.103, -9.98], [7.704, 2.985, -9.751], [5.699, 1.876, -9.175], [1.734, 5.956, -9.08], [6.024, 5.808, -8.986], [1.957, 2.013, -9.043], [1.964, 3.984, -7.622], [5.816, -0.022, -7.687], [6.012, 3.84, -7.61], [1.912, 0.044, -7.654], [3.968, 3.916, -6.252], [3.879, -0.013, -6.257], [0.054, 3.936, -6.176], [-0.046, 0.015, -6.269], [3.921, 5.881, -4.852], [3.921, 1.96, -4.852], [0.0, 5.881, -4.852], [0.0, 1.96, -4.852], [5.881, 1.96, -3.465], [5.881, 5.881, -3.465], [1.96, 1.96, -3.465], [1.96, 5.881, -3.465], [5.881, 3.921, -2.079], [5.881, 0.0, -2.079], [1.96, 3.921, -2.079], [1.96, 0.0, -2.079], [0.0, 0.0, -0.693], [0.0, 3.921, -0.693], [3.921, 0.0, -0.693], [3.921, 3.921, -0.693], [0.0, 1.96, 0.693], [0.0, 5.881, 0.693], [3.921, 1.96, 0.693], [3.921, 5.881, 0.693], [1.96, 5.881, 2.079], [1.96, 1.96, 2.079], [5.881, 5.881, 2.079], [5.881, 1.96, 2.079], [1.96, 0.0, 3.465], [1.96, 3.921, 3.465], [5.881, 0.0, 3.465], [5.881, 3.921, 3.465], [3.921, 3.921, 4.852], [3.921, 0.0, 4.852], [7.841, 3.921, 4.852], [7.841, 0.0, 4.852], [3.916, 5.912, 6.224], [3.914, 1.927, 6.192], [7.852, 5.872, 6.299], [7.848, 1.973, 6.268], [5.838, 1.955, 7.598], [2.007, 1.948, 7.631], [5.847, 5.923, 7.661], [2.008, 5.915, 7.691], [5.227, 3.914, 8.836], [2.634, 3.901, 8.893], [2.034, 0.035, 9.102], [5.812, 0.051, 9.072], [-0.022, 7.78, 10.679], [4.004, 0.184, 10.765], [7.814, 2.417, 10.907], [5.868, 3.87, 11.183], [1.969, 3.815, 11.244], [3.996, 2.462, 11.301], [0.01, 5.421, 11.334], [2.067, 7.125, 12.001], [5.8, 7.269, 12.179], [3.898, 5.581, 12.312], [2.498, 1.432, 12.881], [0.113, 1.168, 13.146], [6.434, 5.31, 13.49], [1.35, 5.428, 13.554], [4.617, 3.134, 13.661], [7.127, 3.058, 14.68], [6.222, 0.122, 14.442], [3.444, 4.951, 14.634], [1.293, 0.048, 15.023], [1.82, 2.999, 14.961], [3.946, 1.215, 15.002], [7.582, 6.068, 15.477], [5.542, 4.581, 16.057], [3.997, 6.852, 15.996], [1.808, 5.3, 16.48], [0.203, 0.816, 17.009], [5.984, 1.895, 16.683], [2.617, 1.366, 17.136], [6.402, 6.965, 17.317], [2.272, 3.577, 18.076], [2.44, 6.892, 18.132], [6.203, 3.764, 18.193], [4.353, 2.5, 18.976], [0.327, 2.403, 18.846], [4.12, 5.126, 18.564], [0.239, 5.07, 18.726], [4.363, 7.774, 19.091], [0.509, 7.674, 19.198], [2.313, 3.714, 20.495], [6.315, 3.689, 20.573], [2.39, 6.33, 20.605], [6.216, 6.314, 20.324], [2.395, 1.123, 20.709], [6.32, 1.089, 20.633], [0.383, 5.033, 21.981], [4.312, 5.026, 21.955], [0.409, 7.653, 22.182], [4.43, 7.656, 22.188], [0.465, 2.417, 22.075], [4.371, 2.444, 22.038]]}}], "notes_on_the_results": {"notes": ["in cell 1 none of the contact's atoms is clear of the semiconductor's, so the Fermi level is the reacted layer's, which needn't be a metal", "at hole barriers under 0.13 eV the Fermi level is inside r²SCAN's own valence band, whose holes may hold the barrier up", "in its cell the two crystals have mixed, so the interface isn't abrupt: the barrier there is that of the mixed layer found, and not of the contact's own crystal and face, and the interface energy includes the heat of that reaction, as far as this thin cell and short search let it go"]}, "run_times": ["structure search with the learned potential PET-MAD, 4 runs (128 to 167 atoms): 408 to 802 s each on 16 vCPUs (AMD EPYC, Intel Xeon).", "r²SCAN relaxation in our DFT code (134 atoms): 151 s on 16 vCPUs (Intel Xeon).", "r²SCAN single point in our DFT code (134 atoms): 622 s on 16 vCPUs (AMD EPYC)."]}